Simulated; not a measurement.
{"formula": "Cu4MnCl6F", "space_group": "F-43m", "property": "magnetocrystalline anisotropy and orbital moments", "method": {"name": "r²SCAN with spin–orbit coupling, by second variation with a local stand-in for r²SCAN's exchange–correlation kernel in the spins' response", "program": "dft", "known_error": "On 20 ferromagnetic metals in our tests, given their measured structures and orders, it had the measured easy direction for 15 and the anisotropy constant within a factor of two for 10, but another order can reverse its sign."}, "notes": ["The finest k-mesh has 125 points, with 150 empty bands and a smearing of 0.1 eV.", "By its cubic symmetry the crystal has no anisotropy of second order.", "The remaining notes are on the crystal's structure and ground state.", "r²SCAN binds monovalent Cu in halides too weakly against divalent Cu and the metal, by 0.3 to 0.5 eV for each Cu atom in our tests against measurement. So it makes the real CuCl, CuBr and CuI unstable, and halides with less Cu too stable.", "r²SCAN+U can choose the wrong magnetic order, or give one to a crystal that really has none."], "caution": "The crystal's structure or ground state is in some doubt; see the notes after the results.", "structure": {"cell": {"a": 10.232}, "sites": [["Cu", "16e", 0.3706, 0.3706, 0.3706], ["Mn", "4a", 0, 0, 0], ["Cl", "24f", 0.2447, 0, 0], ["F", "4c", 0.25, 0.25, 0.25]], "relaxed_in": "r²SCAN+U (U = 1.7 eV on Mn)", "starting_structure": "a calculated one, made by putting other elements into a structure from the Materials Project or the Crystallography Open Database and relaxing it with the learned potential PET-OMat"}, "values": {"anisotropy_constant_MJ_per_m3": null}, "ground_state": {"method": "r²SCAN+U", "program": "dft", "energy_above_hull_meV_per_atom": 113, "magnetic_order": "ferromagnetic"}, "notes_on_the_results": {"notes": ["None of the figures below is given as a value, since it is an oxide or a halide that comes out as a metal, which is often false and then spoils the anisotropy.", "Spin–orbit coupling is added to the collinear state by second variation. In r²SCAN the spin moments within atomic spheres are Cu −0.16, Mn 4.32 μB. This calculation leaves out the U, so its moments and gap differ from the ground state's. The net spin moment gives μ₀M = 0.17 T.", "Orbital moments within atomic spheres, in second variation, with the spins along a, and positive where parallel to the atom's spin: Cu 0.052; Mn −0.004; F −0.003 μB.", "The remaining notes are on the crystal's structure and ground state.", "The Mn ions lie on a symmetry axis and, by a rough count from the net moment, may have their d level partly filled. Uniform strains that split it led to no clearly lower state, but no run started from a Jahn–Teller distortion that alternates from ion to ion. So r²SCAN+U could have missed a gap that needs such a distortion, or an order of the orbitals or charges.", "The ground state's Fermi level lies less than 0.1 eV below a gap of about 1.8 eV, with 1 hole between them for every 12 atoms.", "The crystal comes out as a metal with its U, which suits insulators: a U favours moments, and an order of charges or orbitals that would open a gap can be missed."]}, "run_times": {"this_property": ["r²SCAN single point with force-theorem magnetic anisotropy (12 atoms, 5×5×5 k-mesh, spin-polarised): 2.2 min on 4 vCPUs (Intel Xeon)."]}}